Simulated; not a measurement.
{"formula": "Rb2USnSe4", "space_group": "P2/m", "property": "refractive index and optical absorption", "method": {"name": "r²SCAN+rVV10 by independent particles, moved to HSE06's gap, without excitons, local fields, phonons or spin–orbit coupling", "program": "dft", "known_error": "We have no test on magnets, and in our tests on 54 other crystals with direct gaps over 1.2 eV, it missed the refractive index measured below the gap by 3% on average."}, "notes": ["In a magnet one shift for all transitions is crude, and those within an ion's own shell, which colour many such crystals, are missing. With uranium, spin–orbit coupling could lower the edge by anything from almost nothing to about 1.2 eV, and no value from this spectrum is corrected for that. If p, d or f levels of uranium form a band edge, spin–orbit coupling mixes them, which can brighten a weak or forbidden transition, though not one that parity forbids, and can shrink the spread between polarisations. r²SCAN+rVV10 misplaces the f levels of uranium, so the transitions from or to them are unreliable.", "Spin–orbit coupling, which is left out, splits a partly filled f shell, and may change the gap and this spectrum markedly.", "The onsets share the error of HSE06's gap. We have no test on such magnets, and in our tests on four magnetic dioxides of actinides HSE06 missed the measured gap by 0.3 eV on average.", "The remaining notes are on the crystal's structure and ground state.", "A partly filled 5f shell has several states in r²SCAN, and a calculation can end in one that is up to 0.1 eV per atom above the lowest, with another gap and another ranking of the magnetic orders.", "The ground state's moments on uranium are the spins alone, without the orbital moments that spin–orbit coupling brings. The real moments on uranium, and their order, may be quite different, or they may vanish.", "r²SCAN puts the filled 5f levels of uranium too high and the empty ones too low, so the real gap may be much wider than r²SCAN's.", "With spin–orbit coupling a gap in r²SCAN+rVV10 is usually too narrow, so it needn't be nearer the real one than the gap without.", "r²SCAN+rVV10 can choose the wrong magnetic order, or give one to a crystal that really has none."], "values": {"refractive_index_at_long_wavelengths": 2.52, "electronic_permittivity": 6.37, "refractive_index_at_589_nm": 2.96, "refractive_index_at_589_nm_by_polarisation": {"perpendicular to the ab plane": 2.48, "along b": 3.16, "along a": 3.19}, "birefringence_at_long_wavelengths": 0.351, "birefringence_at_589_nm": 0.717, "abbe_number": null, "onset_of_direct_absorption_at_1_per_μm_eV": 2.01, "onset_above_band_gap_eV": 0.37, "onset_of_direct_absorption_at_10_per_μm_eV": 2.31, "direct_absorption_at_589_nm_per_μm": 2.4, "efficiency_of_an_ideal_solar_cell_0.5_μm_thick_by_direct_absorption_percent": 19.4}, "structure": {"cell": {"a": 7.55, "b": 4.314, "c": 8.129, "beta": 107.24}, "sites": [["Rb", "1a", 0, 0, 0], ["Rb", "1e", 0.5, 0.5, 0], ["U", "1f", 0, 0.5, 0.5], ["Sn", "1g", 0.5, 0, 0.5], ["Se", "2m", 0.2213, 0, 0.6972], ["Se", "2n", 0.2473, 0.5, 0.3022]], "relaxed_in": "r²SCAN+rVV10", "starting_structure": "a calculated one from the Alexandria database"}, "ground_state": {"method": "r²SCAN+rVV10", "program": "dft", "energy_above_hull_meV_per_atom": 0, "magnetic_order": "antiferromagnetic"}, "notes_on_the_results": {"notes": ["Every transition is moved up by 0.81 eV, which makes the least direct gap 1.71 eV, as in HSE06. The band gap in HSE06 is 1.64 eV, and without phonons nothing is absorbed between the two.", "The transition across r²SCAN+rVV10's least direct gap is forbidden or nearly so: its Kane energy 2|p|²/m is under 0.01 eV. The first transition at that point whose mean Kane energy is 1 eV or more lies 1.92 eV higher.", "Direct absorption that is under 1 per μm, but can still matter in a thick piece, begins at the least direct gap of 1.71 eV.", "Some polarisation reaches 1 per μm at 1.98 eV, and at 2.12 eV all of them do, a spread of 0.14 eV. The first polarisation lies along a and the last nearly perpendicular to the ab plane, 87° apart.", "Up to 9 eV, the mean ε₂, smoothed by 0.1 eV, has 5 peaks, of which the lowest in energy and the most prominent are 2.7 at 2.4 eV, 9.1 at 4.2 eV, 8.7 at 6.1 eV and 4.8 at 8.3 eV.", "Light of 589 nm lies above the direct gap, so the index there is the real part of a complex one, which we haven't tested and which can change fast with the wavelength. The mean index doesn't rise from 656 nm to 486, where it is 2.80 and 2.59, so it has no Abbe number.", "Sunlight (AM1.5G) offers 24.3 mA/cm² above the band gap of 1.64 eV, of which a film 500 nm thick on a mirror, with no reflection at its front, absorbs 15.8 by direct transitions. With only the radiative loss of a perfect absorber with that gap, a film's efficiency would be 19.4%."]}, "run_times": {"this_property": ["HSE06 single point with band energies (16 atoms, 18 k-points, bands at 7 k-points, spin-polarised): 17 min on 16 vCPUs (Intel Xeon).", "HSE06 single point with band energies (16 atoms, 18 k-points, bands at 7 k-points, spin-polarised): 29 min on 32 vCPUs (Intel Xeon).", "PBEsol+U single point, 2 runs (16 atoms, 6 k-points, spin-polarised): 14 s to 3.0 min each on 4 vCPUs (AMD EPYC).", "PBEsol+U search for the lowest filling of the orbitals (16 atoms, 6 k-points, spin-polarised, light settings): 7.0 min on 4 vCPUs (AMD EPYC).", "r²SCAN+rVV10 single point with independent-particle optics, 2 runs (16 atoms, 80 k-points, spin-polarised): 4.1 min (1 k-point for the optics, 50 empty bands) and 42 min (112 empty bands, k·p interpolation between the k-points) on 16 vCPUs (Intel Xeon).", "Together these used 33 vCPU-hours."]}}